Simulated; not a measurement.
{"formula": "Mn6Rh5Pt", "space_group": "Cmmm", "property": "electric field gradients and quadrupole couplings", "method": {"name": "r²SCAN", "program": "dft", "known_error": "These runs use the DFT code's usual PAW data, as the ground state did."}, "notes": ["The gradients are for atoms at rest. Vzz is the tensor's principal value of largest size. A coupling is the size of eQVzz/h, for the isotope's tabulated quadrupole moment Q (Stone, IAEA, INDC(NDS)-0833, 2021). A site's number counts its element's sites in the structure's order.", "Spin–orbit coupling is left out, which can move the gradients at and beside Pt. In our tests it moved some heavy elements' by next to nothing, and Bi's in Bi₂Se₃ by over half.", "We haven't compared a gradient at Pt with measurement, so the known error doesn't cover it.", "The gradients are those of the magnetic state, whose order, uneven filling of the orbitals or slight distortion can give a site a gradient or an asymmetry that the structure's symmetry forbids. Where it makes a site's atoms differ, the largest is given. An NQR line leaves out the hyperfine field of that order, which would split it.", "The remaining notes are on the crystal's structure and ground state.", "r²SCAN can give a metal moments that are too large, or that the real one lacks, and can choose the wrong order.", "r²SCAN's large moments on Mn made several metals' volumes over 5% too large in our tests."], "caution": "Some of these results are doubtful; see the notes after them.", "structure": {"cell": {"a": 4.263, "b": 12.86, "c": 6.202}, "sites": [["Mn", "4k", 0, 0, 0.2459], ["Mn", "8n", 0, 0.3325, 0.2481], ["Rh", "2b", 0.5, 0, 0], ["Rh", "4i", 0, 0.1678, 0], ["Rh", "4j", 0, 0.1676, 0.5], ["Pt", "2c", 0.5, 0, 0.5]], "relaxed_in": "r²SCAN", "starting_structure": "a guess, made by putting other elements into another crystal's structure, and relaxing or resizing it with learned potentials"}, "values": {"sites": {"Mn1": {"Vzz_1e21_V_per_m2": -0.46, "asymmetry": 0.63, "isotope": "55Mn", "quadrupole_coupling_size_MHz": 3.69, "highest_NQR_line_MHz": 1.04}, "Mn2": {"Vzz_1e21_V_per_m2": -0.74, "asymmetry": 0.85, "isotope": "55Mn", "quadrupole_coupling_size_MHz": 5.87, "highest_NQR_line_MHz": 1.59}, "Rh1": {"Vzz_1e21_V_per_m2": -0.85, "asymmetry": 0.8}, "Rh2": {"Vzz_1e21_V_per_m2": 1.44, "asymmetry": 0.64}, "Rh3": {"Vzz_1e21_V_per_m2": 2.06, "asymmetry": 0.88}, "Pt": {"Vzz_1e21_V_per_m2": -2.8, "asymmetry": 0.36, "Vzz_axis": "along c"}}}, "ground_state": {"method": "r²SCAN", "program": "dft", "energy_above_hull_meV_per_atom": 9, "magnetic_order": "antiferromagnetic"}, "notes_on_the_results": {"notes": ["At Pt, a coarser mesh of k-points changes the gradient by 6%.", "By Löwdin's projections in the DFT code, Pt's d orbitals hold 9.09 electrons, and dxy + dx²−y² − (dxz + dyz)/2 − dz² is −0.01, with z along the axis of Vzz. These counts move charge from anions to cations, so they compare only between sites with like neighbours, and to about 0.03 electron. A positive imbalance makes Vzz more positive, but uneven p orbitals, which aren't counted, often outweigh it.", "The gradient at Pt is what is left of large parts that cancel.", "At Mn1, Mn2, Rh1, Rh2 and Rh3, a coarser mesh of k-points may change the gradient by up to a quarter, or by 0.04 × 10²¹ V/m² where it is small.", "Where the asymmetry is near 1, Vzz's sign and axis say little.", "The remaining notes are on the crystal's structure and ground state.", "Against the structure on which the magnetic orders were first compared, the lowest one's relaxation strains the crystal by up to 2.0%."]}, "run_times": {"this_property": ["r²SCAN single point with electric field gradients (24 atoms, 576 k-points, spin-polarised): 6.2 min on 16 vCPUs (Intel Xeon).", "r²SCAN single point with electric field gradients on a coarser k-mesh as a check (24 atoms, 270 k-points, spin-polarised): 1.8 min on 16 vCPUs (Intel Xeon).", "r²SCAN single point (24 atoms, 270 k-points, spin-polarised): 95 s on 16 vCPUs (Intel Xeon).", "Together these used 2.6 vCPU-hours."]}}